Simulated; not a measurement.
{"formula": "C32H16Cl2N8Sn", "space_group": "P-1", "property": "electric field gradients and quadrupole couplings", "method": {"name": "r²SCAN+rVV10", "program": "dft", "known_error": "In our tests on 74 crystals, 83 quadrupole couplings of various elements lay typically 10% from the measured ones, and within 25% four times in five, though small ones can be far off."}, "notes": ["The gradients are for atoms at rest. Vzz is the tensor's principal value of largest size. A coupling is the size of eQVzz/h, for the isotope's tabulated quadrupole moment Q (Stone, IAEA, INDC(NDS)-0833, 2021). A site's number counts its element's sites in the structure's order.", "Spin–orbit coupling is left out, which can move the gradients at and beside Sn. In our tests it moved some heavy elements' by next to nothing, and Bi's in Bi₂Se₃ by over half.", "Our tests had no ²H, and no ¹⁴N in a molecule. Where water or a CH₃, NH₃ or NH₄ group turns, a measured coupling is an average, and can be far smaller."], "caution": "The crystal's structure or ground state is in some doubt; see the notes after the results.", "structure": {"cell": {"a": 7.098, "b": 8.571, "c": 11.047, "alpha": 74.28, "beta": 79.37, "gamma": 84.19}, "sites": [["Sn", "1a", 0, 0, 0], ["C", "2i", 0.0001, 0.2161, 0.1772], ["C", "2i", 0.0312, 0.6739, 0.6232], ["C", "2i", 0.064, 0.7806, 0.6909], ["C", "2i", 0.1082, 0.7078, 0.4943], ["C", "2i", 0.1751, 0.9168, 0.6313], ["C", "2i", 0.1792, 0.003, 0.7273], ["C", "2i", 0.1844, 0.3156, 0.9726], ["C", "2i", 0.2183, 0.8428, 0.435], ["C", "2i", 0.2539, 0.9484, 0.5029], ["C", "2i", 0.2597, 0.2269, 0.7923], ["C", "2i", 0.3085, 0.4321, 0.8802], ["C", "2i", 0.3558, 0.376, 0.769], ["C", "2i", 0.3799, 0.5744, 0.886], ["C", "2i", 0.4535, 0.3976, 0.3316], ["C", "2i", 0.4763, 0.4594, 0.6631], ["C", "2i", 0.4992, 0.6589, 0.7786], ["N", "2i", 0.0752, 0.917, 0.8383], ["N", "2i", 0.1123, 0.3219, 0.091], ["N", "2i", 0.161, 0.198, 0.9143], ["N", "2i", 0.2653, 0.1402, 0.7083], ["H", "2i", 0.0527, 0.4309, 0.3291], ["H", "2i", 0.0838, 0.6287, 0.4375], ["H", "2i", 0.276, 0.8644, 0.3342], ["H", "2i", 0.3398, 0.0524, 0.4574], ["H", "2i", 0.3433, 0.6189, 0.9708], ["H", "2i", 0.3611, 0.3287, 0.4143], ["H", "2i", 0.4434, 0.2295, 0.2191], ["H", "2i", 0.4855, 0.5881, 0.4199], ["Cl", "2i", 0.2799, 0.8515, 0.0897]], "relaxed_in": "r²SCAN+rVV10", "starting_structure": "a measured one from the Crystallography Open Database"}, "values": {"sites": {"Sn": {"Vzz_1e21_V_per_m2": 14.2, "asymmetry": 0.13}, "C1": {"Vzz_1e21_V_per_m2": -2.24, "asymmetry": 0.6}, "C2": {"Vzz_1e21_V_per_m2": 3.09, "asymmetry": 0.1}, "C3": {"Vzz_1e21_V_per_m2": 2.26, "asymmetry": 0.55}, "C4": {"Vzz_1e21_V_per_m2": 2.96, "asymmetry": 0.09}, "C5": {"Vzz_1e21_V_per_m2": 2.3, "asymmetry": 0.56}, "C6": {"Vzz_1e21_V_per_m2": -2.21, "asymmetry": 0.6}, "C7": {"Vzz_1e21_V_per_m2": -2.31, "asymmetry": 0.6}, "C8": {"Vzz_1e21_V_per_m2": 3.31, "asymmetry": 0.1}, "C9": {"Vzz_1e21_V_per_m2": 3.02, "asymmetry": 0.13}, "C10": {"Vzz_1e21_V_per_m2": -2.3, "asymmetry": 0.63}, "C11": {"Vzz_1e21_V_per_m2": 2.27, "asymmetry": 0.61}, "C12": {"Vzz_1e21_V_per_m2": 2.32, "asymmetry": 0.59}, "C13": {"Vzz_1e21_V_per_m2": 3.33, "asymmetry": 0.19}, "C14": {"Vzz_1e21_V_per_m2": 3.02, "asymmetry": 0.06}, "C15": {"Vzz_1e21_V_per_m2": 3.12, "asymmetry": 0.07}, "C16": {"Vzz_1e21_V_per_m2": 3.07, "asymmetry": 0.06}, "N1": {"Vzz_1e21_V_per_m2": 4.28, "asymmetry": 0.15, "isotope": "14N", "quadrupole_coupling_size_MHz": 2.12, "highest_NQR_line_MHz": 1.67}, "N2": {"Vzz_1e21_V_per_m2": -9.63, "asymmetry": 0.07, "isotope": "14N", "quadrupole_coupling_size_MHz": 4.76, "highest_NQR_line_MHz": 3.66}, "N3": {"Vzz_1e21_V_per_m2": 4.31, "asymmetry": 0.07, "isotope": "14N", "quadrupole_coupling_size_MHz": 2.13, "highest_NQR_line_MHz": 1.64}, "N4": {"Vzz_1e21_V_per_m2": -9.45, "asymmetry": 0.09, "isotope": "14N", "quadrupole_coupling_size_MHz": 4.67, "highest_NQR_line_MHz": 3.61}, "H1": {"Vzz_1e21_V_per_m2": 2.86, "asymmetry": 0.05, "isotope": "2H", "quadrupole_coupling_size_MHz": 0.198, "highest_NQR_line_MHz": 0.151}, "H2": {"Vzz_1e21_V_per_m2": 2.9, "asymmetry": 0.06, "isotope": "2H", "quadrupole_coupling_size_MHz": 0.201, "highest_NQR_line_MHz": 0.154}, "H3": {"Vzz_1e21_V_per_m2": 2.78, "asymmetry": 0.06, "isotope": "2H", "quadrupole_coupling_size_MHz": 0.192, "highest_NQR_line_MHz": 0.147}, "H4": {"Vzz_1e21_V_per_m2": 2.91, "asymmetry": 0.05, "isotope": "2H", "quadrupole_coupling_size_MHz": 0.201, "highest_NQR_line_MHz": 0.153}, "H5": {"Vzz_1e21_V_per_m2": 2.77, "asymmetry": 0.04, "isotope": "2H", "quadrupole_coupling_size_MHz": 0.192, "highest_NQR_line_MHz": 0.146}, "H6": {"Vzz_1e21_V_per_m2": 2.83, "asymmetry": 0.07, "isotope": "2H", "quadrupole_coupling_size_MHz": 0.196, "highest_NQR_line_MHz": 0.15}, "H7": {"Vzz_1e21_V_per_m2": 2.87, "asymmetry": 0.06, "isotope": "2H", "quadrupole_coupling_size_MHz": 0.198, "highest_NQR_line_MHz": 0.152}, "H8": {"Vzz_1e21_V_per_m2": 2.89, "asymmetry": 0.04, "isotope": "2H", "quadrupole_coupling_size_MHz": 0.2, "highest_NQR_line_MHz": 0.152}, "Cl": {"Vzz_1e21_V_per_m2": 12.7, "asymmetry": 0.06, "Vzz_axis": "towards a neighbouring Sn", "isotope": "35Cl", "quadrupole_coupling_size_MHz": 25.2, "highest_NQR_line_MHz": 12.6}}}, "ground_state": {"method": "r²SCAN+rVV10", "program": "dft", "energy_above_hull_meV_per_atom": 215, "magnetic_order": "none"}, "notes_on_the_results": {"notes": ["By Löwdin's projections, Cl's p orbital along the axis of Vzz holds 1.69 electrons, and the two across it 1.94 each on average. These counts move charge from anions to cations, so they compare only between sites with like neighbours, and to about 0.03 electron. In our tests such counts followed large changes of a gradient, but not always those of about 10%.", "The remaining notes are on the crystal's structure and ground state.", "Its volume ends 5% smaller than in the measured structure from which it began. The calculation leaves out thermal and zero-point expansion.", "In our tests on crystals of molecules, so narrow a gap in r²SCAN+rVV10 was typically 25 to 40% narrower than HSE06's, which may itself be too narrow."]}, "run_times": {"this_property": ["r²SCAN+rVV10 single point with electric field gradients (59 atoms, 72 k-points): 43 s on 16 vCPUs (Intel Xeon).", "r²SCAN+rVV10 single point (59 atoms, 72 k-points): 1.7 min on 16 vCPUs (Intel Xeon).", "Together these used 39 vCPU-minutes."]}}